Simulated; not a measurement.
{"conductor": "W (bcc)", "boundary": "Σ51 (117)[1-10] symmetric tilt boundary", "disorientation_deg": 22.8, "series": ["The resistance of grain boundaries in W (bcc): symmetric tilt about [1-10]", "The resistance of the Σ51 (117)[1-10] symmetric tilt boundary in cubic conductors"], "method": "Landauer transmission at zero bias between two semi-infinite perfect crystals, from plane-wave PAW DFT in our DFT code, in r²SCAN, PBEsol, LAK (the meta-GGA of Lebeda, Aschebrock and Kümmel) and PBEsol+SOC (with spin–orbit coupling), all on one structure. The junction's potential comes from a slab of 222 atoms, with about 15 Å or more of each crystal, k-points that span 38 Å or more, a Gaussian smearing of 0.1 eV and no search for lower electronic states. Each crystal's potential comes from a bulk run of its own. The plane waves fade out smoothly around 330 eV in r²SCAN, 330 eV in PBEsol, 570 eV in LAK and 330 eV in PBEsol+SOC. The conductance per area, G, is averaged over the electrons' energies at 300 K, with the atoms at rest, and is summed over 331 inequivalent k-points in r²SCAN, which the program refined. With G₁ and G₂ the perfect crystals' ballistic conductances, the specific resistance is 1/G − (1/G₁ + 1/G₂)/2, a formula that takes the arriving electrons' directions to be randomised. 1 fΩ m² is 10⁻¹⁵ Ω m². In r²SCAN, PBEsol, LAK and PBEsol+SOC we left out the program's second self-consistent run, at 300 K and on refined k-points.", "structure_found_by": "The clean boundary is flat, ordered and at 0 K. 2,611 trials on interatomic potentials, ranked by the learned potential PET-MAD, proposed its forms. r²SCAN relaxed the best in a periodic bicrystal, whose boundaries are about 13 Å apart, and this is the lowest that ended soundly, or the simplest that ties with it. It was then set between two perfect crystals at r²SCAN's lattice, which were held at the offset of that bicrystal's grains, and r²SCAN relaxed the 19 Å between them again, in a slab with about 7 Å or more of each.", "tests": "On 15 ordered grain boundaries in 11 conductors, 25 Å of each crystal in the slab changed the resistance by at most 0.5%. Relaxing a region about 10 Å thicker around each of those boundaries changed its resistance by at most 2%. As a second code, SIESTA with TBtrans repeated 200 of our smaller ordered boundaries in PBEsol, on the same structures and by the same formula. Of those, 95 had a guest, and 183 were drawn at random. It gave no result on 2 more. Our DFT code's whole resistance differed from SIESTA's by a median 1.3%, and by at most 20%.", "lab_check": "This method missed its lab check. As a share of what measured polycrystals show for each boundary crossed, which is itself uncertain by up to twofold, the median resistance of clean coincidence boundaries was about 90% in Al, 20% in Cu and 20% in Ni. Against less certain measurements it was about 50% in Au and 80% in Mo. Aluminium's coherent twin resisted 9 times as much as in its one measurement, in each of two programs. Earlier studies by this method missed too, as real boundaries in bulk metals resisted more than the calculated ones.", "doubts": ["Some of these results are doubtful; see the notes after them."], "results": {"r²SCAN": {"specific_resistance_fOhm_m2": 1.09, "conductance_per_fOhm_m2": 0.4496, "perfect_crystal's_ballistic_conductance_per_fOhm_m2": 0.879, "percent_of_channels_reflected": 48.8, "program's_estimate_of_the_k_sum's_error_in_the_conductance_percent": 0.9}, "PBEsol": {"specific_resistance_fOhm_m2": 1.01, "conductance_per_fOhm_m2": 0.4881, "perfect_crystal's_ballistic_conductance_per_fOhm_m2": 0.96, "percent_of_channels_reflected": 49.1, "program's_estimate_of_the_k_sum's_error_in_the_conductance_percent": 0.8}, "LAK": {"specific_resistance_fOhm_m2": 1.26, "conductance_per_fOhm_m2": 0.392, "perfect_crystal's_ballistic_conductance_per_fOhm_m2": 0.774, "percent_of_channels_reflected": 49.4, "program's_estimate_of_the_k_sum's_error_in_the_conductance_percent": 0.7}, "PBEsol+SOC": {"specific_resistance_fOhm_m2": 1.24, "conductance_per_fOhm_m2": 0.406, "perfect_crystal's_ballistic_conductance_per_fOhm_m2": 0.815, "percent_of_channels_reflected": 50.2, "program's_estimate_of_the_k_sum's_error_in_the_conductance_percent": 0.8}}, "range_across_methods_as_percent_of_their_mean": 22.0, "resistivity_that_one_such_boundary_across_a_line_every_10_nm_would_add_uOhm_cm": {"r²SCAN": 10.9, "PBEsol": 10.1, "LAK": 12.6, "PBEsol+SOC": 12.4}, "copper_calculated_likewise": {"boundary": "Σ5 (210)[001] symmetric tilt boundary", "specific_resistance_fOhm_m2": {"r²SCAN": 0.142, "PBEsol": 0.14, "LAK": 0.146}, "this_boundary's_over_that": {"r²SCAN": 7.7, "PBEsol": 7.2, "LAK": 8.6}}, "the_boundary": {"about": "In r²SCAN, for the clean boundary in the periodic bicrystal. A bond joins atoms within 3.83 Å. An atom is disturbed if its neighbours lie, as a root mean square, over a tenth of the shortest bond from their places in either grain.", "lattice_constants_A": [3.169, 3.169, 3.169], "energy_J_m2": 2.703, "excess_volume_A3_per_A2": 0.32, "repeat's_area_A2": 71.7, "the_boundary's_plane_is": "a glide plane", "disturbed_atoms_per_nm2": 30.7, "net_bonds_missing_per_nm2": 16.7, "shortest_distances_A": {"bicrystal": {"W–W": 2.6}, "bulk": {"W–W": 2.74}}}, "its_electrons": {"method": "r²SCAN", "percent_reflected_at_0.15_eV_below_the_Fermi_level_at_it_and_0.15_eV_above": [47, 49, 52], "least_and_most_Bader_charge_e": {"between_the_crystals": {"W": [-0.2, 0.1]}, "in_the_lower_crystal": {"W": 0.0}}}, "structure": {"repeat_in_the_plane_A": [[4.4816, 0.0, 0.0], [2.2408, 16.0026, 0.0]], "lower_crystal": {"fills_the_heights_below_A": 3.488, "vectors_A": [[-4.4816, 0.0, 0.0], [-2.2408, -16.0026, 0.0], [0.0, -6.9031, 0.2219]], "atoms_A": [["W", 4.482, 11.453, 6.484]]}, "atoms_between_A": [["W", 4.482, 5.183, 3.586], ["W", 2.241, 14.271, 3.831], ["W", 2.241, 7.381, 4.039], ["W", 2.241, 0.461, 4.26], ["W", 4.482, 9.583, 4.485], ["W", 4.482, 2.66, 4.697], ["W", 2.241, 11.771, 4.939], ["W", 2.241, 4.873, 5.132], ["W", 4.482, 13.957, 5.391], ["W", 4.482, 7.074, 5.585], ["W", 4.482, 0.135, 5.829], ["W", 2.241, 9.268, 6.05], ["W", 2.241, 2.339, 6.238], ["W", 4.482, 11.462, 6.489], ["W", 4.482, 4.562, 6.657], ["W", 2.241, 13.64, 6.978], ["W", 2.241, 6.762, 7.145], ["W", 4.482, 15.816, 7.386], ["W", 4.482, 8.961, 7.594], ["W", 4.482, 2.019, 7.782], ["W", 2.241, 11.157, 8.05], ["W", 2.241, 4.253, 8.179], ["W", 4.482, 13.338, 8.547], ["W", 4.482, 6.459, 8.68], ["W", 2.241, 15.488, 8.976], ["W", 2.241, 8.641, 9.159], ["W", 2.241, 1.688, 9.308], ["W", 4.482, 10.861, 9.569], ["W", 4.482, 3.959, 9.66], ["W", 2.241, 13.035, 10.168], ["W", 2.241, 6.153, 10.267], ["W", 4.482, 15.171, 10.592], ["W", 4.482, 8.3, 10.704], ["W", 4.482, 1.347, 10.843], ["W", 2.241, 10.544, 11.08], ["W", 2.241, 3.657, 11.126], ["W", 4.482, 12.778, 11.762], ["W", 4.482, 5.893, 11.85], ["W", 2.241, 14.879, 12.385], ["W", 2.241, 1.114, 12.396], ["W", 2.241, 7.964, 12.404], ["W", 4.482, 10.216, 12.492], ["W", 4.482, 3.347, 12.505], ["W", 2.241, 3.347, 13.872], ["W", 2.241, 10.216, 13.886], ["W", 4.482, 7.964, 13.974], ["W", 4.482, 1.114, 13.982], ["W", 4.482, 14.879, 13.993], ["W", 2.241, 5.893, 14.527], ["W", 2.241, 12.778, 14.616], ["W", 4.482, 3.657, 15.252], ["W", 4.482, 10.544, 15.298], ["W", 2.241, 1.347, 15.535], ["W", 2.241, 8.3, 15.674], ["W", 2.241, 15.171, 15.786], ["W", 4.482, 6.153, 16.111], ["W", 4.482, 13.035, 16.209], ["W", 2.241, 3.959, 16.718], ["W", 2.241, 10.861, 16.809], ["W", 4.482, 1.688, 17.07], ["W", 4.482, 8.641, 17.219], ["W", 4.482, 15.488, 17.402], ["W", 2.241, 6.459, 17.698], ["W", 2.241, 13.338, 17.831], ["W", 4.482, 4.253, 18.199], ["W", 4.482, 11.157, 18.328], ["W", 2.241, 2.019, 18.596], ["W", 2.241, 8.961, 18.784], ["W", 2.241, 15.816, 18.992], ["W", 4.482, 6.762, 19.232], ["W", 4.482, 13.64, 19.4], ["W", 2.241, 4.562, 19.721], ["W", 2.241, 11.462, 19.889], ["W", 4.482, 2.339, 20.14], ["W", 4.482, 9.268, 20.328], ["W", 2.241, 0.135, 20.549], ["W", 2.241, 7.074, 20.793], ["W", 2.241, 13.957, 20.986], ["W", 4.482, 4.873, 21.246], ["W", 4.482, 11.771, 21.439], ["W", 2.241, 2.66, 21.681], ["W", 2.241, 9.583, 21.893], ["W", 4.482, 0.461, 22.118], ["W", 4.482, 7.381, 22.339], ["W", 4.482, 14.271, 22.547], ["W", 2.241, 5.183, 22.792]], "upper_crystal": {"fills_the_heights_above_A": 22.89, "vectors_A": [[4.4816, 0.0, 0.0], [2.2408, 16.0026, 0.0], [0.0, 6.9031, 0.2219]], "atoms_A": [["W", 2.241, 4.55, 19.672]]}}, "notes_on_the_results": {"doubts": ["In the transmission's longer slab r²SCAN leaves a force of 0.11 eV/Å on a relaxed atom."]}, "run_times": ["r²SCAN relaxation between two leads, in our DFT code (150 atoms): 39 s on one H100.", "r²SCAN transmission in our DFT code (222 atoms): 243 s on one H100.", "PBEsol transmission in our DFT code (222 atoms): 250 s on one H100.", "LAK transmission in our DFT code (222 atoms): 270 s on one H100.", "PBEsol+SOC transmission in our DFT code (222 atoms): 1,856 s on one H100."]}